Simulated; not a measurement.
{"formula": "Cs2PaCl6", "space_group": "Fm-3m", "property": "orbital make-up of the electronic states", "method": {"name": "r²SCAN+rVV10, with Löwdin's projections of the states", "program": "our DFT code", "known_error": "In our tests on 61 crystals, our DFT code and VASP agreed within 0.05 eV on a centre and 1 point on a share nine times in ten, but another choice of orbitals often changes a share by 10 to 60% of itself, and typically moves a centre by 0.1 eV, or by 0.3 for an early metal's d and 0.7 for a metal's p."}, "notes": ["Our DFT code projects the states on free atoms' orbitals, made orthogonal by Löwdin's method, and our own script averages over energy, so counts and shares are approximate.", "A shell's centre is the mean energy of the middle 80% of its filled states, over all its element's atoms, and its marks are the means around their 10% and 90% points. Its count includes its share of the bonds, so a formally empty shell has one too.", "Energies are from the valence-band top, and states are counted down to −12 eV, or −17 for Cs 5p, Pa 6d and Cl 3p. A shell may have gaps between its marks, so its centre is a mean and needn't be a level. Weight in a distant band can pull a mark far out, and the centre too.", "In reality the 5f states of Pa are much changed by spin–orbit coupling and by correlation, which are left out, so their figures are only a rough guide.", "The shares of the highest filled and the lowest empty state are means over any states that are degenerate with them. Those within 0.3 eV can differ, since a flatter band nearby can outweigh that state.", "The rest of the states lies in shells that aren't named, such as most elements' outer s, or in no orbital, as between the atoms. Most metals' empty p shells aren't projected on, so their neighbours' counts and shares take in part of that weight.", "The empty d shell of Cs isn't projected on, so the other atoms' shares take in part of that weight.", "The d shell of Pa is wide enough to take in part of the neighbours' states, so its weight in the filled states can be too high.", "These states are calculated without spin–orbit coupling, which would split Cs 5p.", "The remaining notes are on the crystal's structure and ground state.", "Few compounds of Pa have been made, so a missing competing phase is likelier than usual.", "A partly filled 5f shell has several states in r²SCAN, and a calculation can end in one that is up to 0.1 eV per atom above the lowest, with another gap and another ranking of the magnetic orders.", "r²SCAN puts the filled 5f levels of protactinium too high and the empty ones too low, so the real gap may be much wider than r²SCAN's, as it was by 1.5 to 2 eV in our tests of three dioxides.", "With spin–orbit coupling a gap in r²SCAN+rVV10 is usually too narrow, so it needn't be nearer the real one than the gap without.", "r²SCAN+rVV10 can choose the wrong magnetic order, or give one to a crystal that really has none."], "caution": "The crystal's structure or ground state is in some doubt; see the notes after the results.", "values": {"filled_shells": {"Cs 5p": {"electrons_per_atom": 6.0, "centre_eV": -8.96, "lower_mark_eV": -9.0, "upper_mark_eV": -8.8}, "Pa 6d": {"electrons_per_atom": 2.2, "centre_eV": null, "lower_mark_eV": null, "upper_mark_eV": -4.5}, "Pa 5f": {"electrons_per_atom": 1.8, "centre_eV": -1.68, "lower_mark_eV": -4.1, "upper_mark_eV": 0.0}, "Cl 3p": {"electrons_per_atom": 5.4, "centre_eV": -4.15, "lower_mark_eV": -5.1, "upper_mark_eV": -3.4}}, "shares_within_0.3_eV_of_the_valence_band_top_percent": {"Pa 5f": 100}, "shares_within_0.3_eV_of_the_conduction_band_bottom_percent": {"Pa 5f": 85, "Cl 3p": 11, "the rest": 4}, "shares_of_the_highest_filled_state_percent": {"Pa 5f": 100}, "shares_of_the_lowest_empty_state_percent": {"Pa 5f": 88, "Cl 3p": 8, "the rest": 4}, "other_spins_edge_below_the_valence_band_top_eV": 3.23, "other_spins_edge_above_the_conduction_band_bottom_eV": 0.41, "top_and_bottom_have_opposite_spins": false}, "structure": {"cell": {"a": 10.554}, "sites": [["Cs", "8c", 0.25, 0.25, 0.25], ["Pa", "4a", 0, 0, 0], ["Cl", "24e", 0.2502, 0, 0]], "relaxed_in": "r²SCAN+rVV10", "starting_structure": "a calculated one from the Alexandria database"}, "ground_state": {"method": "r²SCAN+rVV10", "program": "our DFT code", "energy_above_hull_meV_per_atom": 11, "magnetic_order": "ferromagnetic", "kind_of_order_is_decided_in_this_method": false}, "notes_on_the_results": {"notes": ["Part of Pa 6d lies far down, among the s bands, which pull its lower mark down to −16.5 eV, and can pull its centre too, which comes out at −7.15 eV, so neither is given as a value.", "The highest energy at which Cs 5p holds most of the states is −8.86 eV, and the next band begins 3.20 eV above that.", "The remaining notes are on the crystal's structure and ground state.", "The crystal lies 11 meV per atom above another structure of this formula, one built by analogy with a form of Cs₂UCl₆, in space group P-3m1.", "The ground state's moments on protactinium are the spins alone, without the orbital moments that spin–orbit coupling brings. The real moments on protactinium, and their order, may be quite different, or they may vanish.", "The magnetic order is undecided, since the lowest states are too close to rank with confidence. The spins lie 7.5 Å or more apart and hardly couple, so they would be paramagnetic at all but the lowest temperatures.", "The gap depends on the order: in r²SCAN+rVV10 and on the same k-points, another state, with opposed spins and no net moment, has a gap that is 0.05 eV wider."]}, "run_times": {"this_property": ["Our DFT code, r²SCAN+rVV10 single point with density of states (9 atoms, 4×4×4 k-mesh, 9×9×9 k-mesh for the density of states, spin-polarised): 10 s on 16 vCPUs (AMD EPYC)."]}}